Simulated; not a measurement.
{"formula": "CaAu2In", "space_group": "Fm-3m", "property": "relaxed structure and formation energy", "method": {"name": "r²SCAN", "program": "dft", "known_error": "On alloys and other crystals with few anions or none in our tests, it missed measured formation enthalpies by 0.05 eV per atom and volumes by 1.5% on average. Its competing phases and elements may have used any of our builds. Put on one zero, their energies agreed within 0.13 meV per atom in nine of ten, but about one magnetic run in fifty ended in another state."}, "notes": ["A learned potential took the relaxation's first steps, and DFT finished it. No distortion of lower symmetry was looked for, except any that an order of spins or orbitals brings, so the crystal may be unstable against one.", "The values with spin–orbit coupling rest on a further run, with no atom moved. All the others leave it out.", "The hull is built from a list of measured and predicted phases of these elements, in the same method. Most of those were relaxed by a learned potential and then loosely by DFT, which in a few left the potential's cell as it was.", "In our tests the cohesive energies of 22 transition metals missed by 0.4 eV per atom on average, and a compound carries its elements' errors in proportion.", "The states at the Fermi level are averaged over about 0.1 eV.", "The formation energy is relative to fcc Ca, fcc Au and tetragonal In.", "The relaxed crystal is itself among the listed phases, one from the Materials Project."], "values": {"formation_energy_eV_per_atom": -0.64, "energy_above_hull_meV_per_atom": 38, "cohesive_energy_eV_per_atom": 3.47, "band_gap_eV": 0.0, "states_at_fermi_level_per_eV_per_atom": 0.36, "unenhanced_sommerfeld_coefficient_mJ_per_K2_per_mol_of_atoms": 0.85, "density_g_per_cm3": 10.7, "volume_Å3_per_atom": 21.29, "magnetic_order": "none", "formation_energy_with_spin_orbit_eV_per_atom": -0.631, "band_gap_with_spin_orbit_eV": 0.0, "states_at_fermi_level_with_spin_orbit_per_eV_per_atom": 0.36, "dimensions_of_bonding": 3, "is_polar": false, "nearest_neighbours_Å": {"Au–In": 3.02, "Ca–Au": 3.02}, "neighbours": {"Ca": "8 Au at 3.02 Å and 6 In at 3.49 Å", "Au": "4 Ca at 3.02 Å, 4 In at 3.02 Å and 6 Au at 3.49 Å", "In": "8 Au at 3.02 Å and 6 Ca at 3.49 Å"}, "lowest_mixture_of_other_formulas": [{"formula": "Ca4Au10In3", "space_group": "Cmce", "share_of_atoms": 0.654, "formation_energy_eV_per_atom": -0.668, "structure_is_from": "the Materials Project"}, {"formula": "CaAuIn", "space_group": "Pnma", "share_of_atoms": 0.173, "formation_energy_eV_per_atom": -0.765, "structure_is_from": "the Materials Project"}, {"formula": "Ca2Au3In4", "space_group": "Pnma", "share_of_atoms": 0.173, "formation_energy_eV_per_atom": -0.626, "structure_is_from": "the Materials Project"}], "energy_above_that_mixture_meV_per_atom": 38}, "structure": {"cell": {"a": 6.984}, "sites": [["Ca", "4a", 0, 0, 0], ["Au", "8c", 0.25, 0.25, 0.25], ["In", "4b", 0.5, 0.5, 0.5]], "relaxed_in": "r²SCAN", "before_relaxation": {"source": "a calculated one from the Alexandria database", "space_group": "Fm-3m", "cell": {"a": 7.054}, "sites": [["Ca", "4a", 0, 0, 0], ["Au", "8c", 0.25, 0.25, 0.25], ["In", "4b", 0.5, 0.5, 0.5]]}}, "notes_on_the_results": {"notes": ["Another structure of this formula, one from OQMD in space group P6_3/mmc, lies 36 meV per atom below the crystal. That structure has a formation energy of −0.676 eV per atom and 22.1 Å³ per atom, and is listed with 8 atoms in its primitive cell. On its own mesh of k-points, that structure's gap is zero in r²SCAN.", "No lower state came from starting with parallel or opposed spins."]}, "run_times": {"relaxation_and_ground_state": ["The learned potential PET-MAD, first guess at the structure, which DFT may not use (4 atoms): 11 s on 4 vCPUs (AMD EPYC).", "r²SCAN single point, 9 runs: from 3 s (4 atoms, 7×7×7 k-mesh, light settings) to 11 s (8 atoms, 256 k-points, spin-polarised, light settings) on 4 vCPUs (AMD EPYC), summing to 49 s.", "r²SCAN relaxation, 2 runs (4 atoms, 4 steps): 5 s (432 k-points) and 9 s (14×14×14 k-mesh) on 4 vCPUs (AMD EPYC).", "r²SCAN single point with band energies (4 atoms, 8×8×8 k-mesh, bands at 96 k-points): 7 s on 4 vCPUs (AMD EPYC).", "r²SCAN single point with density of states (4 atoms, 12×12×12 k-mesh): 8 s on 4 vCPUs (AMD EPYC).", "r²SCAN+SOC single point with density of states (4 atoms, 12×12×12 k-mesh): 10 s on 16 vCPUs (AMD EPYC).", "Together these used 8.6 vCPU-minutes."]}}